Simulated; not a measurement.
{"formula": "NaPdPu2S4", "space_group": "Cmcm", "property": "magnetic ground state among collinear orders", "method": {"name": "r²SCAN", "program": "dft", "known_error": "On compounds of Ce, Yb and the actinides in our tests, it told rightly whether a magnet has a net moment or is an antiferromagnet in 29 of 41, and gave moments to 30 of 43 that have no magnetic order."}, "notes": ["The moments are spins alone, and a site's is that within a sphere whose radius is about 0.4 of its atom's shortest bond.", "A label such as S1 counts that element's sites, in the structure's order.", "The values with spin–orbit coupling rest on a further run, with no atom moved and the spins started along c. All the others leave it out. A small change in an actinide's spin doesn't show that the coupling matters little.", "The polarisation is averaged over about 0.1 eV.", "A partly filled 5f shell has several states in r²SCAN, and a calculation can end in one that is up to 0.1 eV per atom above the lowest, with another gap and another ranking of the magnetic orders. In our tests, r²SCAN's volumes for metals with moments on plutonium ran from 6% too small to 10% too large.", "The moments on plutonium are the spins alone, without the orbital moment, which opposes the spin and is usually as large or larger. The real moments on plutonium, and their order, may be quite different, and in many such metals they vanish. With five 5f electrons plutonium's real moment is about 1 μB at most, and with six it is zero, so a larger spin here doesn't mean a larger real moment.", "r²SCAN can give a metal moments that are too large, or that the real one lacks, and can choose the wrong order."], "caution": "Some of these results are doubtful; see the notes after them.", "structure": {"cell": {"a": 3.952, "b": 13.382, "c": 13.798}, "sites": [["Na", "4c", 0, 0.1161, 0.25], ["Pd", "4c", 0, 0.8442, 0.25], ["Pu", "8f", 0, 0.367, 0.0672], ["S", "4a", 0, 0, 0], ["S", "4c", 0, 0.4503, 0.25], ["S", "8f", 0, 0.2705, 0.6105]], "relaxed_in": "r²SCAN", "starting_structure": "a calculated one from the Alexandria database"}, "values": {"magnetic_order": "ferrimagnetic", "kind_of_order_is_decided_in_this_method": true, "net_moment_μB_per_formula_unit": 9.01, "magnetisation_T": 0.58, "site_moments_μB": {"Pd": -0.32, "Pu": 4.56, "S1": -0.09, "S2": -0.17, "S3": -0.1}, "spin_polarisation_at_fermi_level_percent": 91, "with_spin_orbit": {"sizes_of_spin_moments_μB": {"Pd": 0.15, "Pu": 4.35, "S": 0.09}, "net_spin_moment_μB_per_formula_unit": 8.96}, "without_it_on_the_same_k_points": {"sizes_of_spin_moments_μB": {"Pd": 0.31, "Pu": 4.56, "S": 0.11}, "net_spin_moment_μB_per_formula_unit": 9.02}, "list_of_orders": [{"order": "parallel spins on Pu with Pd opposed", "energy_meV_per_magnetic_atom": 0}, {"order": "spins opposed in none of the Pu–Pu pairs at 3.95 Å, all at 4.01 Å, none at 4.14 Å, none at 5.04 Å and all at 5.63 Å", "energy_meV_per_magnetic_atom": 9.6}, {"order": "spins opposed in none of the Pu–Pu pairs at 3.95 Å, none at 4.01 Å, all at 4.14 Å, none at 5.04 Å and none at 5.63 Å", "energy_meV_per_magnetic_atom": 18.7}, {"order": "spins opposed in none of the Pu–Pu pairs at 3.95 Å, none at 4.01 Å, all at 4.14 Å, all at 5.04 Å and none at 5.63 Å", "energy_meV_per_magnetic_atom": 18.8}]}, "ground_state": {"method": "r²SCAN", "program": "dft", "energy_above_hull_meV_per_atom": 78}, "notes_on_the_results": {"notes": ["By their coarse meshes of k-points, the list's energies can be several meV off.", "The pairs that S bridges at over 140° are Pd–S–Pu at 5.21 Å (169°), all opposed; and Pu–S–Pu at 5.63 Å (180°), all parallel.", "This is the lowest state found from 14 collinear starts. The list's distances and energies, per Pu, are from rougher runs with fewer k-points, on the structure relaxed from parallel spins. With the full k-points, and relaxed only where that promised a gain, the best other state whose large spins aren't parallel lies 9.5 meV per Pu higher. The list leaves out further states, from +19.5 up.", "The minority spin has a gap of 1.28 eV, with the Fermi level within 0.05 eV of its lower edge. DFT can miss strong correlation in the 5f bands of plutonium, so the real states at the Fermi level may be quite different."]}}